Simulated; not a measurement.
{"formula": "Li4WO5", "space_group": "P-1", "property": "point defect", "of": {"defect": "F on O's site", "site": ["O", "2i", 0.2779, 0.0107, 0.249]}, "method": {"name": "HSE06 supercell at one k-point, with the atoms held where r²SCAN left them after a search in PBEsol, and corrected for its size", "program": "VASP 6.6.1, with our DFT code for the band gap and the permittivities, and pydefect 0.10.1 for the correction"}, "notes": ["A charge more negative than −1 would be unusual for this defect, and isn't counted. Its last electrons may be trapped on the host's atoms beside it.", "Only the nearest neighbours are listed, so longer bonds may be left out.", "In such a compound of W, HSE06's gap may be too wide as well as too narrow, and the levels' depths err with it.", "The remaining notes are on the crystal's structure and ground state.", "In a wide-gap oxide of Ti, V, Nb, Ta, Mo or W, the gap in r²SCAN is typically 0 to 15% below the measured edge of absorption, by our tests."], "caution": "Some of these results are doubtful; see the notes after them.", "values": {"host_band_gap_eV": 5.06, "stable_charges": [1, -1], "further_charges_may_be_stable": true, "transition_levels": [{"charges": "+1/-1", "above_valence_band_eV": 4.16, "below_conduction_band_eV": 0.9}]}, "structure": {"cell": {"a": 5.059, "b": 5.094, "c": 7.703, "alpha": 108.5, "beta": 101.8, "gamma": 101.29}, "sites": [["Li", "1a", 0, 0, 0], ["Li", "1f", 0.5, 0, 0.5], ["Li", "2i", 0.0703, 0.1929, 0.6977], ["Li", "2i", 0.1945, 0.3846, 0.3893], ["Li", "2i", 0.2788, 0.5965, 0.0982], ["W", "2i", 0.3917, 0.7795, 0.7821], ["O", "2i", 0.0737, 0.6094, 0.8451], ["O", "2i", 0.1663, 0.8118, 0.5722], ["O", "2i", 0.2779, 0.0107, 0.249], ["O", "2i", 0.3684, 0.1752, 0.9583], ["O", "2i", 0.4494, 0.4313, 0.664]], "relaxed_in": "r²SCAN", "starting_structure": "a calculated one from the Open Quantum Materials Database"}, "ground_state": {"method": "r²SCAN", "program": "our DFT code", "energy_above_hull_meV_per_atom": 0, "magnetic_order": "none"}, "notes_on_the_results": {"notes": ["Charges from +1 to −3 were calculated, in a supercell of 100 atoms whose images lie 10.1 Å apart. There, at one mean-value k-point, away from Γ, VASP relaxed 20 defect structures with PBEsol, and then, with r²SCAN, the best at each charge that the defect held. A relaxation stops, often at its first step in the second functional, once it is predicted to gain under 4 meV more in the first or 8 meV in the second, and that gain is counted. One that runs out of steps may have up to 50 meV left. The size correction (after Kumagai and Oba) uses a static permittivity of 15 to 23 by axis. Of three sites it is on the one that is lowest at a charge of +1, by 0.34 and 0.36 eV in PBEsol. Its other charges were started only there, and on another site its levels may differ. Of the five sites that O has, only three were calculated.", "VASP then ran HSE06 on five of the defect's structures and on the perfect cell, with the atoms held. Those are the states that were stable in r²SCAN or might become so, and the hybrid hasn't tested any other charge. The valence-band top is the perfect cell's highest level, moved by r²SCAN's step from its k-point to the true top, and the gap of 5.1 eV is HSE06's by our DFT code. These values leave out spin–orbit coupling, which narrows the ground state's gap by 0.07 eV.", "The study in r²SCAN has these doubts. At a charge of −2, but for the move of the conduction-band bottom to HSE06's, electrons are bound hardly more deeply than in the perfect crystal, if at all, and may lie on the host. So that charge isn't counted. By this method an electron also traps itself in the perfect crystal, by 0.86 eV, so no more than the rest of its depth binds it to the defect. Whether a charge more negative than −1 is stable isn't known, since that turns on an energy that this method can't give. The hybrid ran only on its structures, so a level beside a charge of −2 isn't settled here either.", "As the Fermi level rises through the gap, the defect's charge seems to go from +1 to −1, then −2. (+1/−1) lies 4.16 eV above the valence-band top and 0.90 eV below the conduction-band bottom. It takes more than one electron at once (negative U), and there the charge 0 lies 0.16 eV higher. (−1/−2) isn't settled, and came out 4.75 eV above the valence-band top and 0.31 eV below the conduction-band bottom.", "Counting from the valence-band top, the study from r²SCAN's energies, in the same gap, has (+1/0) at 3.92 eV; (0/−1) unsettled at 4.59 eV; (−1/−2) at 4.79 eV. That study's energy at a charge of 0 isn't plain r²SCAN's, whose self-interaction tends to spread a carrier. The trapped electron's energy is taken from its orbital, as calculated in the same structure without that carrier. Not all of that study's levels are settled.", "At a charge of +1, it has 5 Li at 2.06 to 2.19 Å and 1 W at 2.21 Å, where O had 1 W at 1.90 Å and 5 Li at 2.04 to 2.11 Å. At a charge of −1, it has 5 Li at 2.07 to 2.17 Å and 1 W at 2.22 Å, where O had 1 W at 1.90 Å and 5 Li at 2.04 to 2.11 Å. At a charge of −2, with one unpaired electron and 57% of the atoms' spin on one W, it has 5 Li at 2.02 to 2.18 Å and 1 W at 2.21 Å, where O had 1 W at 1.90 Å and 5 Li at 2.04 to 2.11 Å.", "With self-interaction taken out, the study in r²SCAN traps an electron 1.14 eV from the conduction-band bottom, at a charge of 0. Methods can differ by half an eV or more on such a carrier, even on one structure.", "The remaining notes are on the crystal's structure and ground state.", "Learned potentials relaxed some other structures of this formula and put them higher, and DFT didn't calculate them, so one may still be lower."], "on_the_method": {"known_error": "Twenty donors' levels were 0.13 eV from measured ones on average, but the eight deeper than 0.1 eV were 0.3 off and the worst 1.2."}}, "run_times": {"this_property": ["Our DFT code, r²SCAN single point (20 atoms, 72 k-points): 14 s on 4 vCPUs (AMD EPYC).", "Our DFT code, HSE06 single point with band energies (20 atoms, 40 k-points, bands at 7 k-points): 95 s on 16 vCPUs (AMD EPYC).", "Our DFT code, r²SCAN single point with band energies (20 atoms, 120 k-points, bands at 4 k-points): 5 s on 16 vCPUs (AMD EPYC).", "Our DFT code, r²SCAN DFPT Γ-point phonons, permittivity and Born charges with their ground state (20 atoms, 72 k-points, further k-points of its own for the field's response): 46 s on 16 vCPUs (AMD EPYC).", "pydefect, finite-size charge corrections, 27 runs: 2 to 3 s each on 4 vCPUs, summing to 62 s.", "Its runs, timed or not, include those on the perfect crystal, and the semilocal search for the defect's structures."]}}